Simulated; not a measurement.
{"material": "P6₃/mcm Ti₅Si₃(10-11) on Cmcm ZrSi₂(021)", "family": "joints between two conductors", "design": {"substrate": "ZrSi2", "film": "Ti5Si3", "fit": 1}, "method": "One abrupt interface between two stoichiometric slabs in vacuum, at 0 K, with the film strained to the substrate. Each crystal was relaxed beforehand in r²SCAN+rVV10 in VASP. The learned potential PET-MAD ranked its faces and endings, and with D3 chose the arrangement, and but for a ferromagnet set the film's thinning and inner displacements and each slab's far face, which DFT holds as they are. r²SCAN+rVV10 in our DFT code (PAW, 480 eV, dipole correction) relaxed up to 6 Å on each side of the interface, and the same atoms of each slab alone, for up to three pairs of endings. The values are those of the pair with the highest work of separation less what its two cuts cost in the potential.", "check_against_measurements": {"summary": "The works were compared with published values for 30 pairs. The 6 pairs of solid elements, whose values rest on estimated surface energies, were 0.27 J/m² off (root mean square), but the 24 of a metal on a carbide, nitride or boride, mostly measured as liquid drops and then raised by 28% (the median by which the solid metals' calculated surface energies exceed their liquids' measured surface tensions), were 1.3 J/m² too high on average, and their differences hardly beat predicting none (1.15 against 1.26 J/m²). The work functions of 41 faces, nearly all of elements, were 0.31 eV off, and 0.11 eV too low on average. Works between other compounds, and the distance, are unchecked. About a fifth of the library was added after this comparison: most of its magnets, ordered alloys and semimetals, every crystal of over 24 atoms, and those with Pr, Nd or a noble gas.", "properties": {"work of separation": {"bar": "missed, with an error in a change of 1.18 J/m², against a bar of 0.45 and 1.44 for predicting no change", "least_change_taken_as_resolved": "1.45 J/m²"}, "contact potential": {"bar": "missed, with an error in a change of 0.41 eV, against a bar of 0.30 and 0.82 for predicting no change", "least_change_taken_as_resolved": "0.45 eV"}}}, "known_limit": "Where a line on other endings gives only their values, their warnings weren't printed. Such an ending may have a field, charge in its bands, next to no gap or rearranged atoms, as about half of those in a test of junctions did.", "warnings": ["Nothing tests whether the two crystals would react, or whether this interface could be grown. Other faces, endings or oxygen contents can give very different values."], "caution": "Some of these results are doubtful; see the notes after them.", "substrate": {"formula": "ZrSi2", "space_group": "Cmcm", "lattice_lengths_A": [3.682, 14.811, 3.664], "face": "(021)", "cells_in_the_ending": 1, "outer_planes_before_relaxing": "Si, Si at 0.3 Å, Zr₂ at 1.2 Å, Si at 2.0 Å", "bare_work_function_eV": 4.89}, "film": {"formula": "Ti5Si3", "space_group": "P6_3/mcm", "lattice_lengths_A": [7.44, 7.44, 5.104], "face": "(10-11)", "cells_in_the_ending": 1, "outer_planes_before_relaxing": "Ti₂, TiSi at 0.6 Å, TiSi at 1.0 Å, TiSi at 1.4 Å", "bare_work_function_eV": 3.56}, "fit": "2 cells of Ti₅Si₃(10-11) on 4 of ZrSi₂(021), with [1-210] along [100], in 121.7 Å² and 192 atoms; the film is strained by +0.5% and −1.0% in the plane and +0.2% along its normal", "values": {"work_of_separation_J_per_m2": 3.08, "shortest_distance_across_A": 2.3, "contact_potential_eV": -1.33}, "standard_errors": {"work_of_separation_J_per_m2": 0.03, "contact_potential_eV": 0.03, "shortest_distance_across_A": 0.01}, "definitions": {"work_of_separation_J_per_m2": "The energy to part the interface into two relaxed slabs, with the film still strained.", "shortest_distance_across_A": "The shortest distance between an atom of the substrate and one of the film.", "contact_potential_eV": "The film's work function less the substrate's, on the bare faces that join.", "standard_errors": "Rough allowances for tied endings, a field in a slab or charge in r²SCAN's bands. They aren't statistical, and leave out the method's own error."}, "search": ["the learned potential PET-MAD, with D3's dispersion, relaxed 48 placings of 3 pairs of endings, and has a work of separation of 3.58 J/m² for this one", "ZrSi₂ ends, before relaxing and in one cell of its face, in Si, Si at 0.3 Å, Zr₂ at 1.2 Å, Si at 2.0 Å", "Ti₅Si₃ ends, before relaxing and in one cell of its face, in Ti₂, TiSi at 0.6 Å, TiSi at 1.0 Å, TiSi at 1.4 Å"], "other_endings": ["in the same DFT with Ti₅Si₃ ending in Ti, TiSi at 0.6 Å, TiSi at 1.0 Å, TiSi at 1.4 Å, which ranks 0.03 J/m² behind: contact potential −1.27 eV and work of separation 3.03 J/m²", "in the same DFT with Ti₅Si₃ ending in TiSi, TiSi at 0.4 Å, TiSi at 0.8 Å, Ti₂ at 1.4 Å, which ranks 0.19 J/m² behind: contact potential −1.11 eV and work of separation 2.89 J/m²", "another pair of endings ties with the first, in this ranking or in the potential's alone, so its values could have come first"], "bonding": "shortest distance across 2.30 Å (Si–Si, the film's atom first); contacts within 1.17 times their covalent radii and 0.7 Å of both atoms' shortest: Si–Si 2.5 per nm² at 2.30–2.58 Å, Ti–Si 23.8 per nm² at 2.32–3.14 Å, Ti–Zr 4.9 per nm² at 2.73–3.22 Å, Si–Zr 4.1 per nm² at 2.81–3.27 Å", "structure": {"cell_A": [[-7.364, 0.0, 0.0], [0.0, -16.525, 0.0], [0.0, 0.0, 38.4]], "symbols": "Si Si Zr Zr Si Si Si Si Zr Zr Si Si Si Si Zr Zr Si Si Si Si Zr Zr Si Si Si Si Zr Zr Si Si Si Si Zr Zr Si Si Si Si Zr Zr Si Si Si Si Zr Zr Si Si Si Si Zr Zr Si Si Si Si Zr Zr Si Si Si Si Zr Zr Si Si Si Si Zr Zr Si Si Si Si Zr Zr Si Si Si Si Zr Zr Si Si Si Si Zr Zr Si Si Si Si Zr Zr Si Si Si Ti Ti Si Ti Si Ti Ti Si Ti Ti Si Ti Si Ti Ti Si Ti Ti Si Ti Si Ti Ti Si Ti Ti Si Ti Si Ti Ti Si Ti Ti Si Ti Si Ti Ti Si Ti Ti Si Ti Si Ti Ti Si Ti Ti Si Ti Si Ti Ti Si Ti Ti Si Ti Si Ti Ti Si Ti Ti Si Ti Si Ti Ti Si Ti Ti Si Ti Si Ti Ti Si Ti Ti Si Ti Si Ti Ti Si Ti Ti Si Ti Si Ti Ti", "substrate_atoms": 96, "positions_from_the_learned_potential_A": [[-3.68, -3.34, 7.05], [-3.68, -7.18, 7.53], [-1.84, -1.56, 8.13], [-1.84, -5.12, 8.29], [-1.84, -7.87, 8.99], [-3.68, -3.14, 9.38], [-3.68, -5.35, 10.3], [-1.84, -0.49, 10.73], [-1.84, -3.21, 11.39], [-1.84, -6.83, 11.65], [-3.68, -1.29, 12.33], [-3.68, -4.73, 12.67], [-3.68, -6.92, 13.63], [-1.84, -2.1, 13.97], [-1.82, -4.85, 14.64], [-3.65, -0.18, 14.93], [-3.63, -2.94, 15.58], [-3.75, -6.36, 15.92], [-1.72, -0.13, 17.02], [-1.73, -3.72, 17.2], [-1.83, -6.37, 17.67], [-3.46, -1.76, 18.0], [-3.42, -4.89, 19.27], [-3.95, -9.22, 19.92], [-1.84, -11.6, 7.05], [-1.84, -15.45, 7.53], [-7.36, -9.83, 8.13], [-0.0, -13.39, 8.29], [-7.36, -16.14, 8.99], [-1.84, -11.4, 9.38], [-1.84, -13.61, 10.3], [-7.36, -8.76, 10.73], [-7.36, -11.47, 11.39], [-0.0, -15.09, 11.65], [-1.84, -9.55, 12.33], [-1.84, -12.99, 12.67], [-1.84, -15.18, 13.63], [-0.0, -10.36, 13.97], [-0.01, -13.09, 14.69], [-1.89, -8.44, 14.9], [-1.89, -11.17, 15.63], [-1.88, -14.56, 15.98], [-0.08, -8.54, 16.85], [-0.15, -11.92, 17.27], [-7.36, -14.63, 17.89], [-2.01, -10.01, 18.2], [-1.99, -12.81, 18.76], [-1.48, -16.28, 19.48], [-7.36, -3.34, 7.05], [-7.36, -7.18, 7.53], [-5.52, -1.56, 8.13], [-5.52, -5.12, 8.29], [-5.52, -7.87, 8.99], [-7.36, -3.14, 9.38], [-0.0, -5.35, 10.3], [-5.52, -0.49, 10.73], [-5.52, -3.21, 11.39], [-5.52, -6.83, 11.65], [-7.36, -1.29, 12.33], [-7.36, -4.73, 12.67], [-0.0, -6.92, 13.63], [-5.52, -2.1, 13.97], [-5.51, -4.81, 14.64], [-0.0, -0.17, 14.92], [-7.3, -2.91, 15.67], [-7.28, -6.35, 15.91], [-5.52, -0.33, 16.84], [-5.43, -3.74, 17.29], [-5.52, -6.55, 18.0], [-0.04, -1.87, 18.33], [-7.01, -4.56, 19.06], [-0.44, -7.95, 19.09], [-5.52, -11.6, 7.05], [-5.52, -15.45, 7.53], [-3.68, -9.83, 8.13], [-3.68, -13.39, 8.29], [-3.68, -16.14, 8.99], [-5.52, -11.4, 9.38], [-5.52, -13.61, 10.3], [-3.68, -8.76, 10.73], [-3.68, -11.47, 11.39], [-3.68, -15.09, 11.65], [-5.52, -9.55, 12.33], [-5.52, -12.99, 12.67], [-5.52, -15.18, 13.63], [-3.68, -10.36, 13.97], [-3.7, -13.1, 14.65], [-5.52, -8.46, 14.91], [-5.55, -11.18, 15.59], [-5.49, -14.63, 15.99], [-3.74, -8.43, 17.04], [-3.77, -12.01, 17.28], [-3.7, -14.8, 18.14], [-5.66, -10.11, 18.13], [-5.48, -12.86, 19.38], [-5.4, -0.34, 19.15], [-4.95, -0.95, 31.2], [-3.49, -3.21, 31.35], [-1.59, -13.73, 30.8], [-6.41, -13.91, 31.02], [-7.21, -16.44, 30.84], [-1.14, -2.1, 30.58], [-6.18, -2.83, 29.91], [-4.37, -15.14, 29.99], [-1.96, -15.83, 29.44], [-3.33, -1.56, 29.39], [-1.51, -4.08, 29.07], [-4.15, -4.02, 28.97], [-7.08, -14.82, 28.69], [-5.65, -0.49, 28.72], [-0.64, -1.17, 28.05], [-2.46, -13.55, 28.02], [-4.84, -14.28, 27.46], [-3.42, -16.49, 27.39], [-5.27, -2.41, 27.02], [-2.61, -2.45, 27.04], [-3.38, -4.93, 26.68], [-1.16, -15.39, 26.62], [-0.63, -3.71, 26.05], [-6.15, -16.09, 26.05], [-5.64, -4.41, 25.47], [-3.39, -14.87, 25.38], [-1.56, -0.83, 25.03], [-4.2, -0.82, 25.05], [-3.43, -3.32, 24.71], [-5.6, -13.77, 24.63], [-6.24, -2.06, 24.11], [-0.61, -14.53, 23.95], [-1.22, -2.84, 23.48], [-7.11, -4.99, 23.39], [-5.29, -15.74, 23.1], [-2.68, -15.75, 23.05], [-3.46, -1.71, 22.7], [-4.96, -3.81, 22.63], [-2.57, -4.62, 21.99], [-0.85, -0.57, 22.01], [-5.81, -1.18, 21.59], [-7.27, -3.35, 21.29], [-1.64, -14.21, 20.99], [-4.18, -14.15, 21.09], [-3.61, -0.05, 20.76], [-2.19, -2.34, 20.44], [-6.46, -15.2, 20.59], [-4.82, -2.98, 20.06], [-1.27, -9.21, 31.2], [-7.18, -11.47, 31.35], [-5.27, -5.47, 30.8], [-2.73, -5.65, 31.02], [-3.52, -8.18, 30.84], [-4.82, -10.36, 30.58], [-2.5, -11.1, 29.91], [-0.69, -6.88, 29.99], [-5.64, -7.57, 29.44], [-7.01, -9.82, 29.39], [-5.2, -12.35, 29.07], [-0.47, -12.28, 28.97], [-3.4, -6.56, 28.69], [-1.97, -8.75, 28.72], [-4.33, -9.43, 28.05], [-6.15, -5.29, 28.02], [-1.16, -6.02, 27.46], [-7.1, -8.23, 27.39], [-1.59, -10.67, 27.02], [-6.29, -10.71, 27.04], [-7.07, -13.2, 26.68], [-4.84, -7.13, 26.62], [-4.32, -11.97, 26.05], [-2.47, -7.83, 26.05], [-1.93, -12.69, 25.44], [-7.09, -6.59, 25.4], [-5.15, -9.14, 25.11], [-0.45, -9.1, 25.07], [-7.04, -11.59, 24.71], [-1.96, -5.5, 24.59], [-2.36, -10.4, 24.01], [-4.31, -6.15, 24.0], [-4.73, -11.08, 23.48], [-3.34, -13.23, 23.32], [-1.48, -7.56, 23.07], [-6.24, -7.48, 23.17], [-6.99, -9.96, 22.77], [-1.1, -12.19, 22.57], [-6.07, -12.87, 22.15], [-4.08, -8.72, 22.43], [-1.72, -9.51, 21.34], [-3.15, -11.69, 20.96], [-5.27, -5.71, 21.06], [-0.49, -5.95, 21.08], [-6.3, -8.28, 20.81], [-5.44, -10.66, 20.96], [-2.7, -7.14, 20.38], [-0.28, -11.59, 20.09]], "relaxed_positions_A": [[-3.68, -3.34, 7.05], [-3.68, -7.18, 7.53], [-1.84, -1.56, 8.13], [-1.84, -5.12, 8.29], [-1.84, -7.87, 8.99], [-3.68, -3.14, 9.38], [-3.68, -5.35, 10.3], [-1.84, -0.49, 10.73], [-1.84, -3.21, 11.39], [-1.84, -6.83, 11.65], [-3.68, -1.29, 12.33], [-3.68, -4.73, 12.67], [-3.68, -6.92, 13.63], [-1.84, -2.1, 13.97], [-1.82, -4.85, 14.64], [-3.66, -0.17, 14.92], [-3.63, -2.94, 15.59], [-3.73, -6.37, 15.92], [-1.73, -0.13, 17.03], [-1.77, -3.75, 17.27], [-1.82, -6.41, 17.7], [-3.49, -1.72, 18.02], [-3.44, -4.91, 19.3], [-3.93, -9.25, 19.95], [-1.84, -11.6, 7.05], [-1.84, -15.45, 7.53], [-7.36, -9.83, 8.13], [-0.0, -13.39, 8.29], [-7.36, -16.14, 8.99], [-1.84, -11.4, 9.38], [-1.84, -13.61, 10.3], [-7.36, -8.76, 10.73], [-7.36, -11.47, 11.39], [-0.0, -15.09, 11.65], [-1.84, -9.55, 12.33], [-1.84, -12.99, 12.67], [-1.84, -15.18, 13.63], [0.0, -10.36, 13.97], [-0.01, -13.1, 14.69], [-1.89, -8.44, 14.9], [-1.88, -11.17, 15.64], [-1.87, -14.58, 15.98], [-0.08, -8.54, 16.86], [-0.12, -11.96, 17.32], [-7.36, -14.67, 17.92], [-2.01, -10.02, 18.21], [-1.97, -12.81, 18.79], [-1.5, -16.29, 19.49], [-7.36, -3.34, 7.05], [-7.36, -7.18, 7.53], [-5.52, -1.56, 8.13], [-5.52, -5.12, 8.29], [-5.52, -7.87, 8.99], [-7.36, -3.14, 9.38], [-0.0, -5.35, 10.3], [-5.52, -0.49, 10.73], [-5.52, -3.21, 11.39], [-5.52, -6.83, 11.65], [-7.36, -1.29, 12.33], [-7.36, -4.73, 12.67], [0.0, -6.92, 13.63], [-5.52, -2.1, 13.97], [-5.51, -4.82, 14.65], [-0.0, -0.16, 14.92], [-7.33, -2.92, 15.67], [-7.31, -6.35, 15.91], [-5.52, -0.31, 16.86], [-5.42, -3.76, 17.31], [-5.53, -6.55, 17.99], [-0.04, -1.87, 18.28], [-7.02, -4.54, 19.06], [-0.43, -8.02, 19.11], [-5.52, -11.6, 7.05], [-5.52, -15.45, 7.53], [-3.68, -9.83, 8.13], [-3.68, -13.39, 8.29], [-3.68, -16.14, 8.99], [-5.52, -11.4, 9.38], [-5.52, -13.61, 10.3], [-3.68, -8.76, 10.73], [-3.68, -11.47, 11.39], [-3.68, -15.09, 11.65], [-5.52, -9.55, 12.33], [-5.52, -12.99, 12.67], [-5.52, -15.18, 13.63], [-3.68, -10.36, 13.97], [-3.69, -13.11, 14.67], [-5.52, -8.45, 14.93], [-5.54, -11.18, 15.61], [-5.49, -14.63, 15.99], [-3.74, -8.43, 17.05], [-3.79, -12.01, 17.31], [-3.7, -14.79, 18.15], [-5.66, -10.08, 18.14], [-5.55, -12.89, 19.4], [-5.43, -0.36, 19.21], [-4.93, -0.91, 31.27], [-3.47, -3.17, 31.42], [-1.57, -13.7, 30.87], [-6.39, -13.87, 31.09], [-7.18, -16.4, 30.92], [-1.12, -2.06, 30.66], [-6.15, -2.8, 29.98], [-4.34, -15.1, 30.07], [-1.94, -15.79, 29.51], [-3.3, -1.52, 29.46], [-1.49, -4.05, 29.15], [-4.13, -3.98, 29.05], [-7.05, -14.78, 28.76], [-5.63, -0.46, 28.79], [-0.62, -1.13, 28.12], [-2.44, -13.52, 28.1], [-4.81, -14.25, 27.53], [-3.39, -16.45, 27.46], [-5.25, -2.37, 27.09], [-2.59, -2.41, 27.12], [-3.36, -4.9, 26.76], [-1.14, -15.35, 26.69], [-0.61, -3.67, 26.12], [-6.13, -16.05, 26.12], [-5.63, -4.38, 25.54], [-3.36, -14.85, 25.44], [-1.54, -0.8, 25.09], [-4.18, -0.8, 25.11], [-3.42, -3.28, 24.77], [-5.58, -13.73, 24.69], [-6.2, -2.06, 24.17], [-0.59, -14.51, 24.03], [-1.19, -2.84, 23.56], [-7.07, -4.97, 23.43], [-5.28, -15.72, 23.17], [-2.66, -15.71, 23.09], [-3.42, -1.7, 22.74], [-4.93, -3.78, 22.65], [-2.55, -4.65, 22.0], [-0.82, -0.55, 22.07], [-5.77, -1.17, 21.68], [-7.26, -3.32, 21.34], [-1.61, -14.2, 21.05], [-4.16, -14.15, 21.12], [-3.61, -0.04, 20.79], [-2.16, -2.28, 20.43], [-6.44, -15.19, 20.66], [-4.82, -2.94, 20.08], [-1.24, -9.18, 31.27], [-7.15, -11.43, 31.42], [-5.25, -5.43, 30.87], [-2.71, -5.61, 31.09], [-3.5, -8.14, 30.92], [-4.8, -10.33, 30.66], [-2.47, -11.06, 29.98], [-0.66, -6.84, 30.07], [-5.62, -7.53, 29.51], [-6.99, -9.79, 29.46], [-5.17, -12.31, 29.15], [-0.45, -12.24, 29.05], [-3.37, -6.52, 28.76], [-1.94, -8.72, 28.79], [-4.3, -9.4, 28.12], [-6.12, -5.25, 28.1], [-1.13, -5.98, 27.53], [-7.08, -8.19, 27.46], [-1.57, -10.64, 27.09], [-6.27, -10.67, 27.12], [-7.04, -13.16, 26.76], [-4.82, -7.09, 26.69], [-4.29, -11.93, 26.12], [-2.45, -7.79, 26.12], [-1.91, -12.67, 25.52], [-7.07, -6.57, 25.46], [-5.15, -9.09, 25.16], [-0.44, -9.06, 25.13], [-7.03, -11.56, 24.77], [-1.93, -5.46, 24.63], [-2.34, -10.37, 24.08], [-4.3, -6.13, 24.11], [-4.72, -11.05, 23.54], [-3.31, -13.21, 23.38], [-1.48, -7.54, 23.13], [-6.22, -7.43, 23.19], [-6.95, -9.92, 22.81], [-1.07, -12.16, 22.61], [-6.03, -12.85, 22.21], [-4.06, -8.68, 22.45], [-1.73, -9.52, 21.43], [-3.13, -11.71, 21.02], [-5.24, -5.7, 21.09], [-0.45, -5.97, 21.06], [-6.23, -8.28, 20.81], [-5.42, -10.67, 20.98], [-2.72, -7.16, 20.41], [-0.29, -11.48, 20.14]], "largest_force_eV_per_A": 0.036}, "notes_on_the_results": {"warnings": ["The interface has rearranged, moving an atom of Si in ZrSi₂ by 1.5 Å. The work includes that, and another search could end elsewhere."]}, "run_times": ["structure search with the learned potential PET-MAD and D3 (192 atoms): 445 s on 16 vCPUs (Intel Xeon).", "r²SCAN+rVV10 relaxation of a slab in our DFT code, 7 runs (96 to 192 atoms): 79 to 1,175 s each on 16 vCPUs (AMD EPYC, Intel Xeon).", "r²SCAN+rVV10 single point of a slab in our DFT code, 7 runs (96 to 192 atoms): 61 to 247 s each on 16 vCPUs (AMD EPYC, Intel Xeon)."]}